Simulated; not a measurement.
{"formula": "Gd2SCl4", "space_group": "C2/c", "property": "shifts of the vibrations at Γ with pressure", "method": {"name": "harmonic modes at Γ, from force constants by displacements in r²SCAN, in cells with 2% less and more volume, with the shape and atoms relaxed, in the same magnetic order", "program": "The DFT code, with our own scripts for the modes and their slopes", "known_error": "We haven't tested a magnet's slopes against measurement, but in 14 insulators without moments, half of 62 measured slopes, all under 10 cm⁻¹ per GPa, were met within 0.4."}, "notes": ["A Grüneisen parameter is −d ln ν/d ln V, and a slope is that times the frequency over the bulk modulus, both at zero pressure and 0 K.", "In our tests, two codes' Grüneisen parameters differed by up to 0.15 for lines above 170 cm⁻¹, and mostly by up to 0.4 for those from 90 to 150, and none under 90 was compared. For a line near 90 cm⁻¹ that pressure softens fast, they were −5.9 and −4.4.", "Polar modes are taken at their transverse frequencies.", "The cell's angles change too, so the axes' changes needn't add up to the volume's.", "The remaining notes are on the crystal's structure and ground state.", "The gap of a halide in r²SCAN is typically 25 to 35% too narrow, by our tests.", "r²SCAN can choose the wrong magnetic order, or give one to a crystal that really has none."], "caution": "The crystal's structure or ground state is in some doubt; see the notes after the results.", "structure": {"cell": {"a": 15.255, "b": 6.374, "c": 6.949, "beta": 98.03}, "sites": [["Gd", "8f", 0.1076, 0.2055, 0.0777], ["S", "4e", 0, 0.9358, 0.25], ["Cl", "8f", 0.0899, 0.3992, 0.4222], ["Cl", "8f", 0.2191, 0.0809, 0.8192]], "relaxed_in": "r²SCAN", "starting_structure": "a calculated one from the Materials Project"}, "values": {"highest_mode_slope_cm-1_per_GPa": 6.3, "highest_mode_gruneisen_parameter": 1.03, "least_gruneisen_parameter_of_modes_from_50_cm-1": 0.89, "modes": [{"frequency_cm-1": 52, "symmetry": "Bg", "allowed_in": "Raman", "gruneisen_parameter": 3.3, "slope_cm-1_per_GPa": 3.4, "kinetic_energy_and_motion": "Gd 85%"}, {"frequency_cm-1": 61, "symmetry": "Au", "allowed_in": "infrared", "gruneisen_parameter": 4.4, "slope_cm-1_per_GPa": 5.5, "kinetic_energy_and_motion": "Gd 71%, Cl 24%"}, {"frequency_cm-1": 71, "symmetry": "Bu", "allowed_in": "infrared", "gruneisen_parameter": 1.9, "slope_cm-1_per_GPa": 2.8, "kinetic_energy_and_motion": "Cl 64%, Gd 35%"}, {"frequency_cm-1": 74, "symmetry": "Ag", "allowed_in": "Raman", "gruneisen_parameter": 1.6, "slope_cm-1_per_GPa": 2.3, "kinetic_energy_and_motion": "Cl 75%, Gd 24%"}, {"frequency_cm-1": 81, "symmetry": "Bg", "allowed_in": "Raman", "gruneisen_parameter": 1.6, "slope_cm-1_per_GPa": 2.6, "kinetic_energy_and_motion": "Gd 88%"}, {"frequency_cm-1": 81, "symmetry": "Ag", "allowed_in": "Raman", "gruneisen_parameter": 1.0, "slope_cm-1_per_GPa": 1.7, "kinetic_energy_and_motion": "Gd 77%, Cl 22%"}, {"frequency_cm-1": 93, "symmetry": "Au", "allowed_in": "infrared", "gruneisen_parameter": 1.2, "slope_cm-1_per_GPa": 2.3, "kinetic_energy_and_motion": "Cl 86%"}, {"frequency_cm-1": 95, "symmetry": "Bg", "allowed_in": "Raman", "gruneisen_parameter": 1.2, "slope_cm-1_per_GPa": 2.2, "kinetic_energy_and_motion": "Cl 67%, Gd 32%"}, {"frequency_cm-1": 96, "symmetry": "Ag", "allowed_in": "Raman", "gruneisen_parameter": 2.1, "slope_cm-1_per_GPa": 4.0, "kinetic_energy_and_motion": "Cl 51%, Gd 49%"}, {"frequency_cm-1": 102, "symmetry": "Bu", "allowed_in": "infrared", "gruneisen_parameter": 1.8, "slope_cm-1_per_GPa": 3.7, "kinetic_energy_and_motion": "Gd 66%, Cl 33%"}, {"frequency_cm-1": 116, "symmetry": "Au", "allowed_in": "infrared", "gruneisen_parameter": 1.4, "slope_cm-1_per_GPa": 3.3, "kinetic_energy_and_motion": "Cl 52%, Gd 47%"}, {"frequency_cm-1": 117, "symmetry": "Bg", "allowed_in": "Raman", "gruneisen_parameter": 1.1, "slope_cm-1_per_GPa": 2.6, "kinetic_energy_and_motion": "Gd 57%, Cl 42%"}, {"frequency_cm-1": 120, "symmetry": "Bu", "allowed_in": "infrared", "gruneisen_parameter": 1.6, "slope_cm-1_per_GPa": 3.9, "kinetic_energy_and_motion": "Cl 92%"}, {"frequency_cm-1": 127, "symmetry": "Ag", "allowed_in": "Raman", "gruneisen_parameter": 2.2, "slope_cm-1_per_GPa": 5.6, "kinetic_energy_and_motion": "Gd 89%"}, {"frequency_cm-1": 137, "symmetry": "Au", "allowed_in": "infrared", "gruneisen_parameter": 1.0, "slope_cm-1_per_GPa": 2.8, "kinetic_energy_and_motion": "Cl 74%, Gd 25%"}, {"frequency_cm-1": 137, "symmetry": "Bu", "allowed_in": "infrared", "gruneisen_parameter": 2.0, "slope_cm-1_per_GPa": 5.5, "kinetic_energy_and_motion": "Cl 71%, Gd 28%"}, {"frequency_cm-1": 145, "symmetry": "Ag", "allowed_in": "Raman", "gruneisen_parameter": 1.3, "slope_cm-1_per_GPa": 3.7, "kinetic_energy_and_motion": "Cl 61%, Gd 37%"}, {"frequency_cm-1": 149, "symmetry": "Bg", "allowed_in": "Raman", "gruneisen_parameter": 1.5, "slope_cm-1_per_GPa": 4.4, "kinetic_energy_and_motion": "Cl 76%, Gd 21%"}, {"frequency_cm-1": 154, "symmetry": "Bg", "allowed_in": "Raman", "gruneisen_parameter": 1.7, "slope_cm-1_per_GPa": 5.2, "kinetic_energy_and_motion": "Cl 94%"}, {"frequency_cm-1": 156, "symmetry": "Au", "allowed_in": "infrared", "gruneisen_parameter": 1.6, "slope_cm-1_per_GPa": 5.0, "kinetic_energy_and_motion": "Cl 60%, Gd 39%"}, {"frequency_cm-1": 163, "symmetry": "Ag", "allowed_in": "Raman", "gruneisen_parameter": 1.4, "slope_cm-1_per_GPa": 4.6, "kinetic_energy_and_motion": "Cl 99%"}, {"frequency_cm-1": 169, "symmetry": "Bu", "allowed_in": "infrared", "gruneisen_parameter": 3.1, "slope_cm-1_per_GPa": 10.6, "kinetic_energy_and_motion": "Cl 90%; stretches Gd–Cl"}, {"frequency_cm-1": 172, "symmetry": "Au", "allowed_in": "infrared", "gruneisen_parameter": 1.7, "slope_cm-1_per_GPa": 5.9, "kinetic_energy_and_motion": "Cl 79%, Gd 21%; stretches Gd–Cl"}, {"frequency_cm-1": 178, "symmetry": "Bg", "allowed_in": "Raman", "gruneisen_parameter": 1.85, "slope_cm-1_per_GPa": 6.6, "kinetic_energy_and_motion": "Cl 84%, S 16%; stretches Gd–Cl"}, {"frequency_cm-1": 190, "symmetry": "Ag", "allowed_in": "Raman", "gruneisen_parameter": 1.75, "slope_cm-1_per_GPa": 6.7, "kinetic_energy_and_motion": "Cl 92%; stretches Gd–Cl"}, {"frequency_cm-1": 194, "symmetry": "Bu", "allowed_in": "infrared", "gruneisen_parameter": 1.19, "slope_cm-1_per_GPa": 4.6, "kinetic_energy_and_motion": "Cl 79%; stretches Gd–Cl"}, {"frequency_cm-1": 206, "symmetry": "Ag", "allowed_in": "Raman", "gruneisen_parameter": 1.21, "slope_cm-1_per_GPa": 5.0, "kinetic_energy_and_motion": "Cl 55%, S 40%"}, {"frequency_cm-1": 216, "symmetry": "Au", "allowed_in": "infrared", "gruneisen_parameter": 0.94, "slope_cm-1_per_GPa": 4.1, "kinetic_energy_and_motion": "Cl 85%; stretches Gd–Cl"}, {"frequency_cm-1": 218, "symmetry": "Bu", "allowed_in": "infrared", "gruneisen_parameter": 1.76, "slope_cm-1_per_GPa": 7.7, "kinetic_energy_and_motion": "Cl 58%, S 27%; stretches Gd–Cl"}, {"frequency_cm-1": 226, "symmetry": "Au", "allowed_in": "infrared", "gruneisen_parameter": 1.15, "slope_cm-1_per_GPa": 5.2, "kinetic_energy_and_motion": "Cl 53%, S 39%"}, {"frequency_cm-1": 228, "symmetry": "Bg", "allowed_in": "Raman", "gruneisen_parameter": 1.19, "slope_cm-1_per_GPa": 5.4, "kinetic_energy_and_motion": "Cl 94%; stretches Gd–Cl"}, {"frequency_cm-1": 229, "symmetry": "Ag", "allowed_in": "Raman", "gruneisen_parameter": 0.91, "slope_cm-1_per_GPa": 4.2, "kinetic_energy_and_motion": "Cl 77%; stretches Gd–Cl"}, {"frequency_cm-1": 232, "symmetry": "Bu", "allowed_in": "infrared", "gruneisen_parameter": 1.74, "slope_cm-1_per_GPa": 8.1, "kinetic_energy_and_motion": "S 62%, Cl 37%; stretches Gd–S"}, {"frequency_cm-1": 245, "symmetry": "Bg", "allowed_in": "Raman", "gruneisen_parameter": 1.15, "slope_cm-1_per_GPa": 5.7, "kinetic_energy_and_motion": "Cl 67%, S 30%; stretches Gd–Cl"}, {"frequency_cm-1": 258, "symmetry": "Ag", "allowed_in": "Raman", "gruneisen_parameter": 1.48, "slope_cm-1_per_GPa": 7.7, "kinetic_energy_and_motion": "Cl 59%, S 37%; stretches Gd–Cl"}, {"frequency_cm-1": 280, "symmetry": "Au", "allowed_in": "infrared", "gruneisen_parameter": 0.89, "slope_cm-1_per_GPa": 5.0, "kinetic_energy_and_motion": "Cl 59%, S 40%; stretches Gd–Cl"}, {"frequency_cm-1": 280, "symmetry": "Bg", "allowed_in": "Raman", "gruneisen_parameter": 1.23, "slope_cm-1_per_GPa": 6.9, "kinetic_energy_and_motion": "S 52%, Cl 45%"}, {"frequency_cm-1": 304, "symmetry": "Bg", "allowed_in": "Raman", "gruneisen_parameter": 1.2, "slope_cm-1_per_GPa": 7.3, "kinetic_energy_and_motion": "S 92%; stretches Gd–S"}, {"frequency_cm-1": 305, "symmetry": "Bu", "allowed_in": "infrared", "gruneisen_parameter": 1.03, "slope_cm-1_per_GPa": 6.3, "kinetic_energy_and_motion": "S 80%, Cl 18%; stretches Gd–S"}], "bulk_modulus_GPa": 50, "percent_change_of_axes_for_1_percent_of_volume": {"a": 0.52, "b": 0.33, "c": 0.15}}, "ground_state": {"method": "r²SCAN", "program": "dft", "energy_above_hull_meV_per_atom": 2, "magnetic_order": "antiferromagnetic", "kind_of_order_is_decided_in_this_method": false}, "notes_on_the_results": {"notes": ["A separate calculation of its harmonic spectrum, by frozen waves, found no imaginary mode at its own wavevectors.", "The remaining notes are on the crystal's structure and ground state.", "Learned potentials relaxed some other structures of this formula and put them higher, and DFT didn't calculate them, so one may still be lower.", "The magnetic order is undecided, since the lowest states are too close to rank with confidence."]}, "run_times": {"this_property": ["r²SCAN relaxation in a fixed cell, 9 runs (14 atoms, 120 k-points, spin-polarised): from 46 s to 79 s (both of those: 4 steps) on 16 vCPUs (AMD EPYC), summing to 9.4 min.", "r²SCAN finite-difference Γ-point phonons with their ground state, 3 runs (14 atoms, 36 k-points, spin-polarised): 9.1 to 13 min each on 16 vCPUs (Intel Xeon), summing to 34 min.", "Together these used 11 vCPU-hours."]}}